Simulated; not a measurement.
{"formula": "Cd3Se2S", "space_group": "Cc", "property": "spin–orbit splittings at the band edges", "method": {"name": "r²SCAN with spin–orbit coupling", "program": "dft", "known_error": "In our tests on 11 semiconductors with no atom heavier than tellurium, r²SCAN's split-off energies were typically 5% under the measured ones (in Carrier and Wei, arXiv:cond-mat/0403409), while its gaps are usually too narrow, and its spin splittings have had only one test against measurement (Sakano et al., arXiv:1205.3005)."}, "notes": ["The bands, and so the gap, were made self-consistent with spin–orbit coupling, with no atom moved.", "The remaining notes are on the crystal's structure and ground state.", "The gap in r²SCAN+rVV10 is typically 20 to 30% too narrow, by our tests."], "structure": {"cell": {"a": 7.368, "b": 12.767, "c": 7.364, "beta": 109.43}, "sites": [["Cd", "4a", 0, 0.078, 0], ["Cd", "4a", 0.0026, 0.2439, 0.5122], ["Cd", "4a", 0.0157, 0.4164, 0.0129], ["Se", "4a", 0.3803, 0.084, 0.1331], ["Se", "4a", 0.3815, 0.2523, 0.6328], ["S", "4a", 0.381, 0.4186, 0.1337]], "relaxed_in": "r²SCAN+rVV10", "starting_structure": "a calculated one from the Alexandria database"}, "values": {"r²SCAN_gap_without_the_coupling_eV": 1.21, "r²SCAN_gap_with_the_coupling_eV": 1.13, "valence_top_at": "Γ", "conduction_bottom_at": "Γ", "valence_split_off_energy_eV": 0.26, "valence_spin_splitting_meV": 0, "valence_spin_splitting_coefficient_α_eV_Å": "under 0.05", "conduction_spin_splitting_meV": 0, "conduction_spin_splitting_coefficient_α_eV_Å": "under 0.05"}, "ground_state": {"method": "r²SCAN+rVV10", "program": "dft", "energy_above_hull_meV_per_atom": 3, "magnetic_order": "none"}, "notes_on_the_results": {"notes": ["Without the coupling, the valence edge at Γ has three levels within 26 meV. With it, the second pair of levels there lies 18 meV lower than the first, and the third 271 meV lower. That fits one threefold level which the crystal field has split, with a split-off energy of 261 meV, though the levels' orbitals weren't examined.", "Without the coupling, the conduction edge isn't a threefold level that lies clear of the other bands, so it gets no split-off energy.", "Spins at the valence edge: the band's two branches lie within 1 meV of each other. Near Γ they have no splitting that is linear in k, or one with a coefficient under 0.05 eV Å.", "Spins at the conduction edge: the band's two branches lie within 1 meV of each other. Near Γ they have no splitting that is linear in k, or one with a coefficient under 0.05 eV Å."]}, "run_times": {"this_property": ["r²SCAN single point, 2 runs (12 atoms): 22 s (3×3×3 k-mesh) and 56 s (5×5×5 k-mesh) on 4 vCPUs (Intel Xeon).", "r²SCAN single point with band energies (12 atoms, 3×3×3 k-mesh, bands at 78 k-points): 30 s on 16 vCPUs (Intel Xeon).", "r²SCAN single point with band energies (12 atoms, 3×3×3 k-mesh, bands at 11 k-points): 28 s on 4 vCPUs (Intel Xeon).", "r²SCAN+SOC single point with band energies (12 atoms, 3×3×3 k-mesh, with a search for the band edges): 9.9 min on 16 vCPUs (Intel Xeon).", "Together these used 2.9 vCPU-hours."]}}